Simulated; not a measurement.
{"series": "Ti (in place of Co) paired with another guest in fcc-Co", "what_changes": "the other guest", "about": "These values are gathered from the members' own records, and the series may have further members that aren't given here. A pair of members is compared in the methods that have both. The methods disagree on it if two put it in opposite orders, each by more than any stated margin, and it's otherwise too close to tell if one is within that margin. Signs are counted likewise. A percentage is null where the mean size is within the margin. Agreement between methods doesn't show that they're right.", "quantities": [{"quantity": "the greatest binding energy among the forms calculated, positive where the two attract, in eV", "methods_and_checks": ["Plane-wave PAW DFT in VASP 6.6.1, at 0 K and with no zero-point energy, in one periodic supercell of the ideal crystal. The learned potential PET-MAD proposed starts, and r²SCAN relaxed them. PBEsol and RPBE are single points on those structures, scaled to each one's own volume, and might themselves prefer others. All three share r²SCAN's corrections for a denser k-mesh and for elastic images. Against five measured pairs of substitutional metals in Cu and Ag, r²SCAN's mean error is 0.03 eV (29%), and it missed our mark on their differences, so close members may be out of order. It binds six measured pairs with interstitial guests in Nb and Ta 8 to 80% too weakly, which met our mark for two interstitials, and missed it for an interstitial with a substitutional guest. Compounds haven't been checked. In three tests in Al and Cu, a larger cell moved r²SCAN's values by 0.001 to 0.08 eV (2 to 60%). r²SCAN overstates cobalt's moment, which may shift these energies. In this host it often binds close pairs with C or N far more strongly than the other two methods, by enough to change the sign."], "members": [{"member": "C (between the sites)", "note": "r²SCAN's are 2.05 Å apart. Its own record lists doubts.", "r²SCAN": 0.304, "PBEsol": 0.121, "RPBE": 0.127}, {"member": "N (between the sites)", "note": "r²SCAN's are 1.93 Å apart. Its own record lists doubts.", "r²SCAN": 0.823, "PBEsol": 0.113, "RPBE": 0.372}, {"member": "O (between the sites)", "note": "r²SCAN's are 1.89 Å apart. Its own record lists doubts.", "r²SCAN": 0.906, "PBEsol": 0.738, "RPBE": 0.813}, {"member": "Ti (in place of Co)", "note": "r²SCAN's are 3.44 Å apart. Its own record lists doubts.", "r²SCAN": 0.101, "PBEsol": 0.052, "RPBE": 0.064}], "agreement": {"margin": 0.02, "all methods": {"on_each_member's_sign": {"agree": 4, "disagree": 0}, "on_each_pair's_order": {"agree": 5, "disagree": 0, "too_close_to_tell": 1}}, "PBEsol against r²SCAN": {"on_each_member's_sign": {"agree": 4, "disagree": 0}, "on_each_pair's_order": {"agree": 5, "disagree": 0, "too_close_to_tell": 1}, "mean_difference": -0.278, "mean_absolute_difference_as_percent_of_the_mean_size": 52.0, "mean_absolute_difference_in_changes_between_members_as_percent_of_their_mean_size": 68.1}, "RPBE against r²SCAN": {"on_each_member's_sign": {"agree": 4, "disagree": 0}, "on_each_pair's_order": {"agree": 6, "disagree": 0}, "mean_difference": -0.19, "mean_absolute_difference_as_percent_of_the_mean_size": 35.5, "mean_absolute_difference_in_changes_between_members_as_percent_of_their_mean_size": 45.2}}}, {"quantity": "the binding energy of the closest form calculated (r²SCAN's lowest of any within 0.15 Å of the least distance), positive where the two attract, in eV", "methods_and_checks": ["Plane-wave PAW DFT in VASP 6.6.1, at 0 K and with no zero-point energy, in one periodic supercell of the ideal crystal. The learned potential PET-MAD proposed starts, and r²SCAN relaxed them. PBEsol and RPBE are single points on those structures, scaled to each one's own volume, and might themselves prefer others. All three share r²SCAN's corrections for a denser k-mesh and for elastic images. Against five measured pairs of substitutional metals in Cu and Ag, r²SCAN's mean error is 0.03 eV (29%), and it missed our mark on their differences, so close members may be out of order. It binds six measured pairs with interstitial guests in Nb and Ta 8 to 80% too weakly, which met our mark for two interstitials, and missed it for an interstitial with a substitutional guest. Compounds haven't been checked. In three tests in Al and Cu, a larger cell moved r²SCAN's values by 0.001 to 0.08 eV (2 to 60%). r²SCAN overstates cobalt's moment, which may shift these energies. In this host it often binds close pairs with C or N far more strongly than the other two methods, by enough to change the sign."], "members": [{"member": "C (between the sites)", "note": "r²SCAN's are 2.05 Å apart. Its own record lists doubts.", "r²SCAN": 0.304, "PBEsol": -0.187, "RPBE": -0.058}, {"member": "N (between the sites)", "note": "r²SCAN's are 1.93 Å apart. Its own record lists doubts.", "r²SCAN": 0.823, "PBEsol": 0.113, "RPBE": 0.372}, {"member": "O (between the sites)", "note": "r²SCAN's are 1.89 Å apart. Its own record lists doubts.", "r²SCAN": 0.906, "PBEsol": 0.738, "RPBE": 0.813}, {"member": "Ti (in place of Co)", "note": "r²SCAN's are 2.70 Å apart. Its own record lists doubts.", "r²SCAN": -0.273, "PBEsol": -0.304, "RPBE": -0.245}], "agreement": {"margin": 0.02, "all methods": {"on_each_member's_sign": {"agree": 3, "disagree": 1}, "on_each_pair's_order": {"agree": 6, "disagree": 0}}, "PBEsol against r²SCAN": {"on_each_member's_sign": {"agree": 3, "disagree": 1}, "on_each_pair's_order": {"agree": 6, "disagree": 0}, "mean_difference": -0.35, "mean_absolute_difference_as_percent_of_the_mean_size": 60.7, "mean_absolute_difference_in_changes_between_members_as_percent_of_their_mean_size": 58.2}, "RPBE against r²SCAN": {"on_each_member's_sign": {"agree": 3, "disagree": 1}, "on_each_pair's_order": {"agree": 6, "disagree": 0}, "mean_difference": -0.22, "mean_absolute_difference_as_percent_of_the_mean_size": 40.5, "mean_absolute_difference_in_changes_between_members_as_percent_of_their_mean_size": 42.1}}}]}